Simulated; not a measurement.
{"material": "amorphous Sm₀.₉Al₀.₁O₁.₅ on GaN", "family": "amorphous insulators on GaN and silicon carbide", "design": {"channel": "GaN", "host": "Sm", "guest": "Al", "share": 0.1, "nitrogen": 0}, "what": "one periodic stack of amorphous Sm₀.₉Al₀.₁O₁.₅ and GaN(0001), with two interfaces", "formula": "Al4Ga120Sm36H18N120O69", "method": "Quenched from the melt with the learned potential PET-MAD, and partly relaxed in r²SCAN (our DFT code) with the channel's inner planes held. The barriers use this stack's line-up, HSE06 edges for the channel, and dielectric-dependent PBE0 edges for the vibrating glass. The channel is two mirrored halves, whose backs are capped with hydrogen and face each other across a gap.", "check_against_measurements": {"summary": "Barriers for holes were compared with 18 photoemission values from three groups, mostly of simple oxides on GaN. A change of insulator within one group's values was 0.63 eV off, against 1.03 eV for predicting no change, but among the metal oxides alone it was hardly better than predicting no change. Barriers for electrons failed the same check (1.6 eV off, no better than no change), and oxynitrides, the interface's own dipole and the other properties are unchecked.", "properties": {"barrier for holes": {"bar": "missed, with an error in a change of 0.63 eV, where 0.5 was allowed and predicting no change gives 1.03", "least_change_taken_as_resolved": "0.65 eV"}}, "failed": {"barrier for electrons": "an error in a change of 1.63 eV, against a bar of 0.50 and 1.60 for predicting no change"}}, "known_limit": "Against 12 measured cases on GaN and SiC, ten of this method's conduction edges were within about 0.8 eV, as often high as low. MgO's was about 3 eV too low, and that of an oxide of Al and Ti 1.5 eV too high. So a change in the barrier for electrons between insulators was no better than predicting none. Where our DFT code holds a lanthanide's 4f shell in the core, it uses pslibrary's PAW files with an added f projector. That projector was set by agreement with VASP, so a repeat in VASP isn't wholly independent.", "caveats": ["The learned potential treated Sm as Y. DFT has Sm with its 4f shell in the core, so the edges leave out any 4f levels.", "By our own rule, a cell is partly crystallised if its cations' strongest Bragg peak is over half a perfect crystal's. Glassy ones have 0.15 to 0.4 of it, and some lie between.", "The hybrid's gaps of these glasses can miss those of real films by about 2 eV either way. Silica's is 9.9 eV against a measured 8.9 (Afanas'ev and Stesmans, 2000), and MgO's barriers on GaN are 2.3 eV for holes and 0.1 for electrons, against a measured 1.2 and 2.8 (Supardan and colleagues, 2019)."], "quench_ps": 13.8, "partly_crystallised": false, "strongest_bragg_peak_of_the_cations": 0.301, "barriers_ev": {"electrons": 1.529, "holes": 0.652}, "r2scan_gap_at_one_k_point_ev": 2.401, "largest_force_left_ev_angstrom": 0.101, "structure_from_learned_potential": {"lattice_angstrom": [[9.567, 5.524, 0.0], [-9.567, 5.524, 0.0], [0.0, 0.0, 45.788]], "sites_fractional": [["Ga", 0.0091, 0.5104, 0.6092], ["Ga", 0.1732, 0.8388, 0.6147], ["Ga", 0.998, 0.9945, 0.6134], ["Ga", 0.1686, 0.3274, 0.6149], ["Ga", 0.3329, 0.6589, 0.6141], ["Ga", 0.3411, 0.1675, 0.6132], ["Ga", 0.502, 0.4976, 0.6041], ["Ga", 0.668, 0.832, 0.6144], ["Ga", 0.505, 0.0039, 0.615], ["Ga", 0.6818, 0.3357, 0.6127], ["Ga", 0.8398, 0.6675, 0.6121], ["Ga", 0.836, 0.1648, 0.6129], ["N", 0.1787, 0.6753, 0.598], ["N", 0.3389, 0.0017, 0.5992], ["N", 0.1696, 0.163, 0.5996], ["N", 0.3326, 0.4937, 0.5982], ["N", 0.5006, 0.8311, 0.6007], ["N", 0.5094, 0.3337, 0.5988], ["N", 0.6699, 0.6668, 0.5991], ["N", 0.8326, 0.9965, 0.5988], ["N", 0.6705, 0.1649, 0.5983], ["N", 0.8381, 0.503, 0.5969], ["N", 0.0042, 0.8335, 0.5983], ["N", 0.0061, 0.336, 0.5998], ["Ga", 0.1691, 0.6693, 0.5559], ["Ga", 0.3339, 0.9993, 0.5567], ["Ga", 0.1668, 0.1659, 0.5568], ["Ga", 0.3306, 0.4993, 0.5552], ["Ga", 0.4999, 0.8336, 0.5574], ["Ga", 0.501, 0.3307, 0.5553], ["Ga", 0.6695, 0.6694, 0.5553], ["Ga", 0.8334, 0.9996, 0.5564], ["Ga", 0.6668, 0.1655, 0.5562], ["Ga", 0.8334, 0.5002, 0.5552], ["Ga", 0.0016, 0.8341, 0.5562], ["Ga", 0.0006, 0.333, 0.5565], ["N", 0.0, 0.5, 0.5421], ["N", 0.1667, 0.8333, 0.5421], ["N", 0.0, 0.0, 0.5421], ["N", 0.1667, 0.3333, 0.5421], ["N", 0.3333, 0.6667, 0.5421], ["N", 0.3333, 0.1667, 0.5421], ["N", 0.5, 0.5, 0.5421], ["N", 0.6667, 0.8333, 0.5421], ["N", 0.5, 0.0, 0.5421], ["N", 0.6667, 0.3333, 0.5421], ["N", 0.8333, 0.6667, 0.5421], ["N", 0.8333, 0.1667, 0.5421], ["Ga", 0.0, 0.5, 0.4993], ["Ga", 0.1667, 0.8333, 0.4993], ["Ga", 0.0, 0.0, 0.4993], ["Ga", 0.1667, 0.3333, 0.4993], ["Ga", 0.3333, 0.6667, 0.4993], ["Ga", 0.3333, 0.1667, 0.4993], ["Ga", 0.5, 0.5, 0.4993], ["Ga", 0.6667, 0.8333, 0.4993], ["Ga", 0.5, 0.0, 0.4993], ["Ga", 0.6667, 0.3333, 0.4993], ["Ga", 0.8333, 0.6667, 0.4993], ["Ga", 0.8333, 0.1667, 0.4993], ["N", 0.1667, 0.6667, 0.4853], ["N", 0.3333, 1.0, 0.4853], ["N", 0.1667, 0.1667, 0.4853], ["N", 0.3333, 0.5, 0.4853], ["N", 0.5, 0.8333, 0.4853], ["N", 0.5, 0.3333, 0.4853], ["N", 0.6667, 0.6667, 0.4853], ["N", 0.8333, 1.0, 0.4853], ["N", 0.6667, 0.1667, 0.4853], ["N", 0.8333, 0.5, 0.4853], ["N", 0.0, 0.8333, 0.4853], ["N", 1.0, 0.3333, 0.4853], ["Ga", 0.1667, 0.6667, 0.4426], ["Ga", 0.3333, 1.0, 0.4426], ["Ga", 0.1667, 0.1667, 0.4426], ["Ga", 0.3333, 0.5, 0.4426], ["Ga", 0.5, 0.8333, 0.4426], ["Ga", 0.5, 0.3333, 0.4426], ["Ga", 0.6667, 0.6667, 0.4426], ["Ga", 0.8333, 1.0, 0.4426], ["Ga", 0.6667, 0.1667, 0.4426], ["Ga", 0.8333, 0.5, 0.4426], ["Ga", 0.0, 0.8333, 0.4426], ["Ga", 1.0, 0.3333, 0.4426], ["N", 0.0, 0.5, 0.4286], ["N", 0.1667, 0.8333, 0.4286], ["N", 0.0, 0.0, 0.4286], ["N", 0.1667, 0.3333, 0.4286], ["N", 0.3333, 0.6667, 0.4286], ["N", 0.3333, 0.1667, 0.4286], ["N", 0.5, 0.5, 0.4286], ["N", 0.6667, 0.8333, 0.4286], ["N", 0.5, 0.0, 0.4286], ["N", 0.6667, 0.3333, 0.4286], ["N", 0.8333, 0.6667, 0.4286], ["N", 0.8333, 0.1667, 0.4286], ["Ga", 0.0, 0.5, 0.3859], ["Ga", 0.1667, 0.8333, 0.3859], ["Ga", 0.0, 0.0, 0.3859], ["Ga", 0.1667, 0.3333, 0.3859], ["Ga", 0.3333, 0.6667, 0.3859], ["Ga", 0.3333, 0.1667, 0.3859], ["Ga", 0.5, 0.5, 0.3859], ["Ga", 0.6667, 0.8333, 0.3859], ["Ga", 0.5, 0.0, 0.3859], ["Ga", 0.6667, 0.3333, 0.3859], ["Ga", 0.8333, 0.6667, 0.3859], ["Ga", 0.8333, 0.1667, 0.3859], ["N", 0.1667, 0.6667, 0.3719], ["N", 0.3333, 1.0, 0.3719], ["N", 0.1667, 0.1667, 0.3719], ["N", 0.3333, 0.5, 0.3719], ["N", 0.5, 0.8333, 0.3719], ["N", 0.5, 0.3333, 0.3719], ["N", 0.6667, 0.6667, 0.3719], ["N", 0.8333, 1.0, 0.3719], ["N", 0.6667, 0.1667, 0.3719], ["N", 0.8333, 0.5, 0.3719], ["N", 0.0, 0.8333, 0.3719], ["N", 1.0, 0.3333, 0.3719], ["H", 0.3333, 1.0, 0.3496], ["H", 0.1667, 0.1667, 0.3496], ["H", 0.3333, 0.5, 0.3496], ["H", 0.5, 0.8333, 0.3496], ["H", 0.6667, 0.6667, 0.3496], ["H", 0.6667, 0.1667, 0.3496], ["H", 0.8333, 0.5, 0.3496], ["H", 0.0, 0.8333, 0.3496], ["H", 1.0, 0.3333, 0.3496], ["Ga", 0.9978, 0.5, 0.998], ["Ga", 0.1636, 0.8336, 0.9979], ["Ga", 0.997, 0.0013, 0.9997], ["Ga", 0.1608, 0.3338, 0.9982], ["Ga", 0.3331, 0.6674, 0.0084], ["Ga", 0.3299, 0.1674, 0.0008], ["Ga", 0.4964, 0.4999, 0.0007], ["Ga", 0.6672, 0.8277, 0.9979], ["Ga", 0.4971, 0.0017, 0.0002], ["Ga", 0.6652, 0.3338, 0.0012], ["Ga", 0.8318, 0.6656, 0.999], ["Ga", 0.8253, 0.1627, 0.9996], ["N", 0.1644, 0.6669, 0.0133], ["N", 0.3285, 0.9983, 0.0138], ["N", 0.1642, 0.1703, 0.014], ["N", 0.3276, 0.4975, 0.0148], ["N", 0.5018, 0.8341, 0.0137], ["N", 0.497, 0.3339, 0.0144], ["N", 0.665, 0.6641, 0.0141], ["N", 0.8279, 0.9969, 0.0136], ["N", 0.6629, 0.1653, 0.0151], ["N", 0.835, 0.5016, 0.0139], ["N", 0.9977, 0.8334, 0.0134], ["N", 0.9949, 0.3324, 0.0129], ["Ga", 0.1639, 0.6667, 0.0571], ["Ga", 0.3324, 0.9996, 0.0564], ["Ga", 0.1662, 0.1672, 0.0564], ["Ga", 0.3324, 0.4973, 0.0577], ["Ga", 0.5031, 0.8358, 0.0573], ["Ga", 0.4998, 0.3332, 0.0568], ["Ga", 0.6672, 0.6668, 0.0564], ["Ga", 0.8328, 0.9997, 0.0562], ["Ga", 0.6669, 0.1668, 0.057], ["Ga", 0.8338, 0.5006, 0.0564], ["Ga", 0.9995, 0.8334, 0.056], ["Ga", 0.9993, 0.3332, 0.0559], ["N", 0.0, 0.5, 0.0707], ["N", 0.1667, 0.8333, 0.0707], ["N", 0.0, 0.0, 0.0707], ["N", 0.1667, 0.3333, 0.0707], ["N", 0.3333, 0.6667, 0.0707], ["N", 0.3333, 0.1667, 0.0707], ["N", 0.5, 0.5, 0.0707], ["N", 0.6667, 0.8333, 0.0707], ["N", 0.5, 0.0, 0.0707], ["N", 0.6667, 0.3333, 0.0707], ["N", 0.8333, 0.6667, 0.0707], ["N", 0.8333, 0.1667, 0.0707], ["Ga", 0.0, 0.5, 0.1134], ["Ga", 0.1667, 0.8333, 0.1134], ["Ga", 0.0, 0.0, 0.1134], ["Ga", 0.1667, 0.3333, 0.1134], ["Ga", 0.3333, 0.6667, 0.1134], ["Ga", 0.3333, 0.1667, 0.1134], ["Ga", 0.5, 0.5, 0.1134], ["Ga", 0.6667, 0.8333, 0.1134], ["Ga", 0.5, 0.0, 0.1134], ["Ga", 0.6667, 0.3333, 0.1134], ["Ga", 0.8333, 0.6667, 0.1134], ["Ga", 0.8333, 0.1667, 0.1134], ["N", 0.1667, 0.6667, 0.1274], ["N", 0.3333, 1.0, 0.1274], ["N", 0.1667, 0.1667, 0.1274], ["N", 0.3333, 0.5, 0.1274], ["N", 0.5, 0.8333, 0.1274], ["N", 0.5, 0.3333, 0.1274], ["N", 0.6667, 0.6667, 0.1274], ["N", 0.8333, 1.0, 0.1274], ["N", 0.6667, 0.1667, 0.1274], ["N", 0.8333, 0.5, 0.1274], ["N", 0.0, 0.8333, 0.1274], ["N", 1.0, 0.3333, 0.1274], ["Ga", 0.1667, 0.6667, 0.1702], ["Ga", 0.3333, 1.0, 0.1702], ["Ga", 0.1667, 0.1667, 0.1702], ["Ga", 0.3333, 0.5, 0.1702], ["Ga", 0.5, 0.8333, 0.1702], ["Ga", 0.5, 0.3333, 0.1702], ["Ga", 0.6667, 0.6667, 0.1702], ["Ga", 0.8333, 1.0, 0.1702], ["Ga", 0.6667, 0.1667, 0.1702], ["Ga", 0.8333, 0.5, 0.1702], ["Ga", 0.0, 0.8333, 0.1702], ["Ga", 1.0, 0.3333, 0.1702], ["N", 0.0, 0.5, 0.1841], ["N", 0.1667, 0.8333, 0.1841], ["N", 0.0, 0.0, 0.1841], ["N", 0.1667, 0.3333, 0.1841], ["N", 0.3333, 0.6667, 0.1841], ["N", 0.3333, 0.1667, 0.1841], ["N", 0.5, 0.5, 0.1841], ["N", 0.6667, 0.8333, 0.1841], ["N", 0.5, 0.0, 0.1841], ["N", 0.6667, 0.3333, 0.1841], ["N", 0.8333, 0.6667, 0.1841], ["N", 0.8333, 0.1667, 0.1841], ["Ga", 0.0, 0.5, 0.2269], ["Ga", 0.1667, 0.8333, 0.2269], ["Ga", 0.0, 0.0, 0.2269], ["Ga", 0.1667, 0.3333, 0.2269], ["Ga", 0.3333, 0.6667, 0.2269], ["Ga", 0.3333, 0.1667, 0.2269], ["Ga", 0.5, 0.5, 0.2269], ["Ga", 0.6667, 0.8333, 0.2269], ["Ga", 0.5, 0.0, 0.2269], ["Ga", 0.6667, 0.3333, 0.2269], ["Ga", 0.8333, 0.6667, 0.2269], ["Ga", 0.8333, 0.1667, 0.2269], ["N", 0.1667, 0.6667, 0.2409], ["N", 0.3333, 1.0, 0.2409], ["N", 0.1667, 0.1667, 0.2409], ["N", 0.3333, 0.5, 0.2409], ["N", 0.5, 0.8333, 0.2409], ["N", 0.5, 0.3333, 0.2409], ["N", 0.6667, 0.6667, 0.2409], ["N", 0.8333, 1.0, 0.2409], ["N", 0.6667, 0.1667, 0.2409], ["N", 0.8333, 0.5, 0.2409], ["N", 0.0, 0.8333, 0.2409], ["N", 1.0, 0.3333, 0.2409], ["H", 0.3333, 1.0, 0.2631], ["H", 0.1667, 0.1667, 0.2631], ["H", 0.3333, 0.5, 0.2631], ["H", 0.5, 0.8333, 0.2631], ["H", 0.6667, 0.6667, 0.2631], ["H", 0.6667, 0.1667, 0.2631], ["H", 0.8333, 0.5, 0.2631], ["H", 0.0, 0.8333, 0.2631], ["H", 1.0, 0.3333, 0.2631], ["Sm", 0.9774, 0.2828, 0.7397], ["O", 0.0786, 0.1099, 0.8386], ["O", 0.8118, 0.1544, 0.9592], ["O", 0.6322, 0.9532, 0.7103], ["O", 0.9376, 0.7931, 0.8327], ["O", 0.6669, 0.3274, 0.9619], ["O", 0.4581, 0.1399, 0.7959], ["Sm", 0.3004, 0.555, 0.7964], ["Sm", 0.3766, 0.1995, 0.7522], ["Sm", 0.4666, 0.8166, 0.6765], ["Sm", 0.9484, 0.456, 0.8653], ["O", 0.2925, 0.5275, 0.8418], ["Sm", 0.9202, 0.3682, 0.6733], ["O", 0.6587, 0.8049, 0.9579], ["O", 0.3371, 0.622, 0.6534], ["O", 0.8428, 0.3488, 0.7733], ["O", 0.3073, 0.2674, 0.7121], ["Sm", 0.3034, 0.4599, 0.6903], ["O", 0.0037, 0.5547, 0.8212], ["Sm", 0.1562, 0.9947, 0.9331], ["Sm", 0.5973, 0.4204, 0.8697], ["O", 0.6553, 0.1447, 0.9079], ["O", 0.4993, 0.642, 0.7064], ["O", 0.1859, 0.3131, 0.6547], ["Sm", 0.153, 0.6529, 0.7315], ["O", 0.1616, 0.3541, 0.9577], ["O", 0.8022, 0.8614, 0.778], ["Al", 0.5018, 0.9684, 0.7316], ["O", 0.8124, 0.3015, 0.7138], ["O", 0.496, 0.0001, 0.9606], ["O", 0.8205, 0.6531, 0.9588], ["O", 0.4717, 0.5087, 0.9614], ["O", 0.5109, 0.0118, 0.655], ["O", 0.1549, 0.8424, 0.6547], ["O", 0.8036, 0.8177, 0.716], ["O", 0.5246, 0.6221, 0.784], ["O", 0.0096, 0.8446, 0.9021], ["Sm", 0.9782, 0.6688, 0.9273], ["Sm", 0.4583, 0.9425, 0.8079], ["Sm", 0.0975, 0.7883, 0.8051], ["O", 0.9791, 0.6256, 0.7027], ["O", 0.0006, 0.1175, 0.7112], ["Sm", 0.8224, 0.3368, 0.933], ["O", 0.6335, 0.493, 0.8198], ["Al", 0.5217, 0.4593, 0.7895], ["O", 0.5394, 0.9163, 0.7647], ["O", 0.7145, 0.3142, 0.8529], ["O", 0.0091, 0.5124, 0.9571], ["O", 0.3741, 0.2975, 0.8547], ["Sm", 0.2809, 0.141, 0.8216], ["Sm", 0.622, 0.7865, 0.7462], ["O", 0.1186, 0.4753, 0.767], ["Sm", 0.1969, 0.5495, 0.9266], ["Sm", 0.8927, 0.1036, 0.8123], ["O", 0.9875, 0.6338, 0.7642], ["Sm", 0.1784, 0.3144, 0.8656], ["O", 0.2747, 0.7384, 0.7915], ["O", 0.7677, 0.9197, 0.8411], ["O", 0.6872, 0.1033, 0.8154], ["O", 0.5278, 0.3772, 0.915], ["Sm", 0.7833, 0.463, 0.7346], ["O", 0.4878, 0.8852, 0.8548], ["O", 0.8079, 0.0064, 0.8997], ["Al", 0.9909, 0.4999, 0.7856], ["O", 0.9932, 0.1509, 0.771], ["Sm", 0.9822, 0.9731, 0.7496], ["O", 0.3145, 0.4799, 0.9005], ["Sm", 0.691, 0.651, 0.6848], ["O", 0.3491, 0.8196, 0.7164], ["O", 0.8538, 0.1691, 0.6528], ["O", 0.7196, 0.3357, 0.6514], ["Sm", 0.4562, 0.6707, 0.8732], ["O", 0.3435, 0.3321, 0.7885], ["Sm", 0.6465, 0.6164, 0.9327], ["O", 0.1429, 0.1661, 0.9045], ["O", 0.0083, 0.0237, 0.9602], ["O", 0.3683, 0.186, 0.653], ["O", 0.1698, 0.9957, 0.7724], ["O", 0.3317, 0.0274, 0.905], ["Sm", 0.1734, 0.1281, 0.6763], ["O", 0.1471, 0.8197, 0.958], ["Sm", 0.8222, 0.9997, 0.6819], ["Sm", 0.5462, 0.2221, 0.6807], ["O", 0.1204, 0.4568, 0.7077], ["O", 0.9484, 0.262, 0.8481], ["O", 0.3272, 0.1697, 0.9602], ["O", 0.8238, 0.4917, 0.9007], ["O", 0.2633, 0.9316, 0.8349], ["Sm", 0.2974, 0.8591, 0.879], ["O", 0.4843, 0.115, 0.725], ["O", 0.6595, 0.8125, 0.6551], ["O", 0.8498, 0.6721, 0.6523], ["O", 0.4143, 0.7662, 0.9111], ["O", 0.0089, 0.358, 0.9056], ["Sm", 0.711, 0.093, 0.8646], ["O", 0.6412, 0.4461, 0.7001], ["O", 0.6334, 0.6402, 0.8813], ["O", 0.9818, 0.9917, 0.6532], ["Al", 0.0082, 0.6874, 0.6662], ["Sm", 0.613, 0.9407, 0.9322], ["Sm", 0.7364, 0.7353, 0.8177], ["O", 0.1259, 0.6468, 0.8934], ["Sm", 0.674, 0.2939, 0.8057], ["O", 0.0236, 0.5537, 0.6481], ["Sm", 0.9722, 0.1563, 0.9308], ["Sm", 0.9418, 0.9394, 0.8698], ["O", 0.5981, 0.3961, 0.7642], ["Sm", 0.329, 0.3392, 0.9323], ["Sm", 0.4985, 0.169, 0.9335]]}, "structure_after_r2scan": {"lattice_angstrom": [[9.567, 5.524, 0.0], [-9.567, 5.524, 0.0], [0.0, 0.0, 45.788]], "sites_fractional": [["Ga", 0.0089, 0.5154, 0.6083], ["Ga", 0.1723, 0.8413, 0.614], ["Ga", 0.9945, 0.9937, 0.6117], ["Ga", 0.1659, 0.3259, 0.6146], ["Ga", 0.3305, 0.6559, 0.613], ["Ga", 0.3429, 0.1707, 0.6122], ["Ga", 0.5012, 0.4982, 0.6041], ["Ga", 0.665, 0.832, 0.6129], ["Ga", 0.5039, 0.0034, 0.6131], ["Ga", 0.6832, 0.3385, 0.6116], ["Ga", 0.8394, 0.6685, 0.6109], ["Ga", 0.8327, 0.1654, 0.6107], ["N", 0.1797, 0.6787, 0.5973], ["N", 0.3377, 0.0031, 0.5986], ["N", 0.1684, 0.1627, 0.5992], ["N", 0.3306, 0.491, 0.5976], ["N", 0.4977, 0.8297, 0.5996], ["N", 0.5107, 0.3359, 0.598], ["N", 0.6691, 0.6671, 0.5985], ["N", 0.8301, 0.9966, 0.5976], ["N", 0.668, 0.166, 0.5971], ["N", 0.8388, 0.5057, 0.5958], ["N", 0.0041, 0.834, 0.5974], ["N", 0.0053, 0.3394, 0.5995], ["Ga", 0.1694, 0.67, 0.5556], ["Ga", 0.3334, 0.9994, 0.5564], ["Ga", 0.1667, 0.166, 0.5566], ["Ga", 0.3304, 0.4988, 0.5551], ["Ga", 0.4994, 0.8333, 0.5569], ["Ga", 0.5013, 0.3313, 0.5551], ["Ga", 0.6692, 0.6691, 0.5552], ["Ga", 0.8329, 0.9995, 0.5557], ["Ga", 0.6662, 0.1658, 0.5555], ["Ga", 0.8335, 0.5005, 0.5546], ["Ga", 0.0016, 0.8339, 0.5558], ["Ga", 0.0009, 0.3339, 0.5564], ["N", 0.0, 0.5, 0.5421], ["N", 0.1667, 0.8333, 0.5421], ["N", 0.0, 0.0, 0.5421], ["N", 0.1667, 0.3333, 0.5421], ["N", 0.3333, 0.6667, 0.5421], ["N", 0.3333, 0.1667, 0.5421], ["N", 0.5, 0.5, 0.5421], ["N", 0.6667, 0.8333, 0.5421], ["N", 0.5, 0.0, 0.5421], ["N", 0.6667, 0.3333, 0.5421], ["N", 0.8333, 0.6667, 0.5421], ["N", 0.8333, 0.1667, 0.5421], ["Ga", 0.0, 0.5, 0.4993], ["Ga", 0.1667, 0.8333, 0.4993], ["Ga", 0.0, 0.0, 0.4993], ["Ga", 0.1667, 0.3333, 0.4993], ["Ga", 0.3333, 0.6667, 0.4993], ["Ga", 0.3333, 0.1667, 0.4993], ["Ga", 0.5, 0.5, 0.4993], ["Ga", 0.6667, 0.8333, 0.4993], ["Ga", 0.5, 0.0, 0.4993], ["Ga", 0.6667, 0.3333, 0.4993], ["Ga", 0.8333, 0.6667, 0.4993], ["Ga", 0.8333, 0.1667, 0.4993], ["N", 0.1667, 0.6667, 0.4853], ["N", 0.3333, 1.0, 0.4853], ["N", 0.1667, 0.1667, 0.4853], ["N", 0.3333, 0.5, 0.4853], ["N", 0.5, 0.8333, 0.4853], ["N", 0.5, 0.3333, 0.4853], ["N", 0.6667, 0.6667, 0.4853], ["N", 0.8333, 1.0, 0.4853], ["N", 0.6667, 0.1667, 0.4853], ["N", 0.8333, 0.5, 0.4853], ["N", 0.0, 0.8333, 0.4853], ["N", 1.0, 0.3333, 0.4853], ["Ga", 0.1667, 0.6667, 0.4426], ["Ga", 0.3333, 1.0, 0.4426], ["Ga", 0.1667, 0.1667, 0.4426], ["Ga", 0.3333, 0.5, 0.4426], ["Ga", 0.5, 0.8333, 0.4426], ["Ga", 0.5, 0.3333, 0.4426], ["Ga", 0.6667, 0.6667, 0.4426], ["Ga", 0.8333, 1.0, 0.4426], ["Ga", 0.6667, 0.1667, 0.4426], ["Ga", 0.8333, 0.5, 0.4426], ["Ga", 0.0, 0.8333, 0.4426], ["Ga", 1.0, 0.3333, 0.4426], ["N", 0.0, 0.5, 0.4286], ["N", 0.1667, 0.8333, 0.4286], ["N", 0.0, 0.0, 0.4286], ["N", 0.1667, 0.3333, 0.4286], ["N", 0.3333, 0.6667, 0.4286], ["N", 0.3333, 0.1667, 0.4286], ["N", 0.5, 0.5, 0.4286], ["N", 0.6667, 0.8333, 0.4286], ["N", 0.5, 0.0, 0.4286], ["N", 0.6667, 0.3333, 0.4286], ["N", 0.8333, 0.6667, 0.4286], ["N", 0.8333, 0.1667, 0.4286], ["Ga", 0.0, 0.5, 0.3859], ["Ga", 0.1667, 0.8333, 0.3859], ["Ga", 0.0, 0.0, 0.3859], ["Ga", 0.1667, 0.3333, 0.3859], ["Ga", 0.3333, 0.6667, 0.3859], ["Ga", 0.3333, 0.1667, 0.3859], ["Ga", 0.5, 0.5, 0.3859], ["Ga", 0.6667, 0.8333, 0.3859], ["Ga", 0.5, 0.0, 0.3859], ["Ga", 0.6667, 0.3333, 0.3859], ["Ga", 0.8333, 0.6667, 0.3859], ["Ga", 0.8333, 0.1667, 0.3859], ["N", 0.1667, 0.6667, 0.3719], ["N", 0.3333, 1.0, 0.3719], ["N", 0.1667, 0.1667, 0.3719], ["N", 0.3333, 0.5, 0.3719], ["N", 0.5, 0.8333, 0.3719], ["N", 0.5, 0.3333, 0.3719], ["N", 0.6667, 0.6667, 0.3719], ["N", 0.8333, 1.0, 0.3719], ["N", 0.6667, 0.1667, 0.3719], ["N", 0.8333, 0.5, 0.3719], ["N", 0.0, 0.8333, 0.3719], ["N", 1.0, 0.3333, 0.3719], ["H", 0.3333, 1.0, 0.3496], ["H", 0.1667, 0.1667, 0.3496], ["H", 0.3333, 0.5, 0.3496], ["H", 0.5, 0.8333, 0.3496], ["H", 0.6667, 0.6667, 0.3496], ["H", 0.6667, 0.1667, 0.3496], ["H", 0.8333, 0.5, 0.3496], ["H", 0.0, 0.8333, 0.3496], ["H", 1.0, 0.3333, 0.3496], ["Ga", 0.9984, 0.5002, 0.9997], ["Ga", 0.1639, 0.8305, 0.9994], ["Ga", 0.9978, 0.9988, 0.0011], ["Ga", 0.159, 0.332, 0.9993], ["Ga", 0.3342, 0.6673, 0.0089], ["Ga", 0.3309, 0.1678, 0.0022], ["Ga", 0.4941, 0.5007, 0.0006], ["Ga", 0.6677, 0.8299, 0.9999], ["Ga", 0.4956, 0.003, 0.0013], ["Ga", 0.6676, 0.3363, 0.0024], ["Ga", 0.8302, 0.6657, 0.9998], ["Ga", 0.8242, 0.1617, 0.0015], ["N", 0.1656, 0.6659, 0.0147], ["N", 0.3268, 0.9979, 0.0149], ["N", 0.164, 0.1692, 0.0146], ["N", 0.3261, 0.4964, 0.0155], ["N", 0.5016, 0.8355, 0.0144], ["N", 0.4982, 0.3362, 0.0147], ["N", 0.6633, 0.6634, 0.0147], ["N", 0.8302, 0.9973, 0.0148], ["N", 0.6617, 0.1659, 0.0159], ["N", 0.8365, 0.5042, 0.0149], ["N", 0.9979, 0.8313, 0.0142], ["N", 0.9936, 0.3316, 0.014], ["Ga", 0.1642, 0.6666, 0.0575], ["Ga", 0.3321, 0.9995, 0.0569], ["Ga", 0.1661, 0.1671, 0.0567], ["Ga", 0.3323, 0.4971, 0.0579], ["Ga", 0.5029, 0.8361, 0.0575], ["Ga", 0.5, 0.3338, 0.0569], ["Ga", 0.6669, 0.6662, 0.0567], ["Ga", 0.8333, 0.9998, 0.0568], ["Ga", 0.6665, 0.1669, 0.0574], ["Ga", 0.8341, 0.5012, 0.0568], ["Ga", 0.9994, 0.8329, 0.0564], ["Ga", 0.9993, 0.3332, 0.0563], ["N", 0.0, 0.5, 0.0707], ["N", 0.1667, 0.8333, 0.0707], ["N", 0.0, 0.0, 0.0707], ["N", 0.1667, 0.3333, 0.0707], ["N", 0.3333, 0.6667, 0.0707], ["N", 0.3333, 0.1667, 0.0707], ["N", 0.5, 0.5, 0.0707], ["N", 0.6667, 0.8333, 0.0707], ["N", 0.5, 0.0, 0.0707], ["N", 0.6667, 0.3333, 0.0707], ["N", 0.8333, 0.6667, 0.0707], ["N", 0.8333, 0.1667, 0.0707], ["Ga", 0.0, 0.5, 0.1134], ["Ga", 0.1667, 0.8333, 0.1134], ["Ga", 0.0, 0.0, 0.1134], ["Ga", 0.1667, 0.3333, 0.1134], ["Ga", 0.3333, 0.6667, 0.1134], ["Ga", 0.3333, 0.1667, 0.1134], ["Ga", 0.5, 0.5, 0.1134], ["Ga", 0.6667, 0.8333, 0.1134], ["Ga", 0.5, 0.0, 0.1134], ["Ga", 0.6667, 0.3333, 0.1134], ["Ga", 0.8333, 0.6667, 0.1134], ["Ga", 0.8333, 0.1667, 0.1134], ["N", 0.1667, 0.6667, 0.1274], ["N", 0.3333, 1.0, 0.1274], ["N", 0.1667, 0.1667, 0.1274], ["N", 0.3333, 0.5, 0.1274], ["N", 0.5, 0.8333, 0.1274], ["N", 0.5, 0.3333, 0.1274], ["N", 0.6667, 0.6667, 0.1274], ["N", 0.8333, 1.0, 0.1274], ["N", 0.6667, 0.1667, 0.1274], ["N", 0.8333, 0.5, 0.1274], ["N", 0.0, 0.8333, 0.1274], ["N", 1.0, 0.3333, 0.1274], ["Ga", 0.1667, 0.6667, 0.1702], ["Ga", 0.3333, 1.0, 0.1702], ["Ga", 0.1667, 0.1667, 0.1702], ["Ga", 0.3333, 0.5, 0.1702], ["Ga", 0.5, 0.8333, 0.1702], ["Ga", 0.5, 0.3333, 0.1702], ["Ga", 0.6667, 0.6667, 0.1702], ["Ga", 0.8333, 1.0, 0.1702], ["Ga", 0.6667, 0.1667, 0.1702], ["Ga", 0.8333, 0.5, 0.1702], ["Ga", 0.0, 0.8333, 0.1702], ["Ga", 1.0, 0.3333, 0.1702], ["N", 0.0, 0.5, 0.1841], ["N", 0.1667, 0.8333, 0.1841], ["N", 0.0, 0.0, 0.1841], ["N", 0.1667, 0.3333, 0.1841], ["N", 0.3333, 0.6667, 0.1841], ["N", 0.3333, 0.1667, 0.1841], ["N", 0.5, 0.5, 0.1841], ["N", 0.6667, 0.8333, 0.1841], ["N", 0.5, 0.0, 0.1841], ["N", 0.6667, 0.3333, 0.1841], ["N", 0.8333, 0.6667, 0.1841], ["N", 0.8333, 0.1667, 0.1841], ["Ga", 0.0, 0.5, 0.2269], ["Ga", 0.1667, 0.8333, 0.2269], ["Ga", 0.0, 0.0, 0.2269], ["Ga", 0.1667, 0.3333, 0.2269], ["Ga", 0.3333, 0.6667, 0.2269], ["Ga", 0.3333, 0.1667, 0.2269], ["Ga", 0.5, 0.5, 0.2269], ["Ga", 0.6667, 0.8333, 0.2269], ["Ga", 0.5, 0.0, 0.2269], ["Ga", 0.6667, 0.3333, 0.2269], ["Ga", 0.8333, 0.6667, 0.2269], ["Ga", 0.8333, 0.1667, 0.2269], ["N", 0.1667, 0.6667, 0.2409], ["N", 0.3333, 1.0, 0.2409], ["N", 0.1667, 0.1667, 0.2409], ["N", 0.3333, 0.5, 0.2409], ["N", 0.5, 0.8333, 0.2409], ["N", 0.5, 0.3333, 0.2409], ["N", 0.6667, 0.6667, 0.2409], ["N", 0.8333, 1.0, 0.2409], ["N", 0.6667, 0.1667, 0.2409], ["N", 0.8333, 0.5, 0.2409], ["N", 0.0, 0.8333, 0.2409], ["N", 1.0, 0.3333, 0.2409], ["H", 0.3333, 1.0, 0.2631], ["H", 0.1667, 0.1667, 0.2631], ["H", 0.3333, 0.5, 0.2631], ["H", 0.5, 0.8333, 0.2631], ["H", 0.6667, 0.6667, 0.2631], ["H", 0.6667, 0.1667, 0.2631], ["H", 0.8333, 0.5, 0.2631], ["H", 0.0, 0.8333, 0.2631], ["H", 1.0, 0.3333, 0.2631], ["Sm", 0.9666, 0.2734, 0.7374], ["O", 0.0667, 0.1004, 0.8383], ["O", 0.8027, 0.1442, 0.962], ["O", 0.6255, 0.9516, 0.7096], ["O", 0.9281, 0.7779, 0.8345], ["O", 0.6852, 0.3429, 0.9636], ["O", 0.4526, 0.1402, 0.7961], ["Sm", 0.284, 0.5375, 0.796], ["Sm", 0.3695, 0.192, 0.7516], ["Sm", 0.4488, 0.8086, 0.6755], ["Sm", 0.9482, 0.4529, 0.8641], ["O", 0.2669, 0.5268, 0.8427], ["Sm", 0.9459, 0.3724, 0.6701], ["O", 0.6583, 0.8111, 0.9605], ["O", 0.3273, 0.6081, 0.6516], ["O", 0.8319, 0.3388, 0.7691], ["O", 0.2872, 0.2445, 0.7116], ["Sm", 0.3022, 0.4413, 0.6905], ["O", 0.9801, 0.5371, 0.8182], ["Sm", 0.1707, 0.9892, 0.935], ["Sm", 0.598, 0.4211, 0.8701], ["O", 0.6677, 0.1469, 0.9092], ["O", 0.4879, 0.6431, 0.706], ["O", 0.1621, 0.2988, 0.6543], ["Sm", 0.1559, 0.6595, 0.7327], ["O", 0.1521, 0.3418, 0.9593], ["O", 0.8046, 0.862, 0.7788], ["Al", 0.5041, 0.9745, 0.7312], ["O", 0.8044, 0.299, 0.708], ["O", 0.4854, 0.004, 0.9621], ["O", 0.8163, 0.6599, 0.9598], ["O", 0.459, 0.5151, 0.962], ["O", 0.5095, 0.0112, 0.6528], ["O", 0.1534, 0.8563, 0.6544], ["O", 0.7962, 0.8073, 0.7153], ["O", 0.5174, 0.6193, 0.7848], ["O", 0.0489, 0.8434, 0.8983], ["Sm", 0.9714, 0.6628, 0.9278], ["Sm", 0.4465, 0.9364, 0.8067], ["Sm", 0.084, 0.7845, 0.8025], ["O", 0.979, 0.6359, 0.7017], ["O", 0.9929, 0.1105, 0.7089], ["Sm", 0.8385, 0.3357, 0.934], ["O", 0.6165, 0.4794, 0.8198], ["Al", 0.5129, 0.4563, 0.789], ["O", 0.5382, 0.918, 0.7638], ["O", 0.7083, 0.3059, 0.8534], ["O", 0.0163, 0.5147, 0.9595], ["O", 0.3666, 0.2989, 0.8578], ["Sm", 0.278, 0.1449, 0.823], ["Sm", 0.6151, 0.7804, 0.746], ["O", 0.1041, 0.4653, 0.7658], ["Sm", 0.209, 0.5578, 0.9292], ["Sm", 0.8834, 0.0909, 0.8099], ["O", 0.9697, 0.6247, 0.7625], ["Sm", 0.1596, 0.3092, 0.8672], ["O", 0.2586, 0.7286, 0.7864], ["O", 0.7553, 0.9128, 0.8419], ["O", 0.6793, 0.0978, 0.8139], ["O", 0.5348, 0.3943, 0.9173], ["Sm", 0.7749, 0.4613, 0.7316], ["O", 0.4761, 0.8825, 0.8545], ["O", 0.7949, 0.9816, 0.9013], ["Al", 0.9755, 0.4902, 0.7826], ["O", 0.0037, 0.1491, 0.7693], ["Sm", 0.9814, 0.9638, 0.7469], ["O", 0.322, 0.4847, 0.9003], ["Sm", 0.6824, 0.6483, 0.682], ["O", 0.3457, 0.839, 0.7157], ["O", 0.8401, 0.1636, 0.6499], ["O", 0.7345, 0.3497, 0.6493], ["Sm", 0.4543, 0.6731, 0.8713], ["O", 0.3339, 0.334, 0.789], ["Sm", 0.6403, 0.6276, 0.9324], ["O", 0.1315, 0.1461, 0.9043], ["O", 0.0074, 0.0051, 0.9616], ["O", 0.3739, 0.1977, 0.6515], ["O", 0.1692, 0.9797, 0.7698], ["O", 0.3485, 0.0425, 0.9037], ["Sm", 0.1668, 0.0988, 0.6741], ["O", 0.1533, 0.8076, 0.9598], ["Sm", 0.8103, 0.9982, 0.6797], ["Sm", 0.5604, 0.2195, 0.6791], ["O", 0.1244, 0.4585, 0.7075], ["O", 0.9373, 0.2518, 0.8477], ["O", 0.3347, 0.1735, 0.9621], ["O", 0.8181, 0.4822, 0.9008], ["O", 0.2528, 0.9264, 0.8336], ["Sm", 0.2758, 0.8543, 0.8786], ["O", 0.5015, 0.1286, 0.7261], ["O", 0.6451, 0.8047, 0.6529], ["O", 0.8508, 0.674, 0.6507], ["O", 0.4093, 0.7611, 0.9116], ["O", 0.0207, 0.3494, 0.9052], ["Sm", 0.703, 0.0849, 0.864], ["O", 0.6164, 0.4376, 0.698], ["O", 0.6451, 0.6496, 0.8788], ["O", 0.9673, 0.979, 0.6508], ["Al", 0.0078, 0.6947, 0.6656], ["Sm", 0.6006, 0.9368, 0.9331], ["Sm", 0.7244, 0.7248, 0.8191], ["O", 0.1212, 0.6333, 0.8946], ["Sm", 0.6736, 0.2963, 0.8049], ["O", 0.0328, 0.5702, 0.6467], ["Sm", 0.9602, 0.1339, 0.9324], ["Sm", 0.9381, 0.929, 0.8712], ["O", 0.5904, 0.4005, 0.7632], ["Sm", 0.3204, 0.3315, 0.9315], ["Sm", 0.5149, 0.1878, 0.9337]]}, "definitions": "The barrier for holes is the channel's valence edge less the insulator's, and that for electrons is the insulator's conduction edge less the channel's. By our own rule, the glass's valence edge passes over one filled level for every 20 anions, which in oxides usually puts it 0.2 to 0.7 eV under the highest, and with nitrogen can put it further. Its conduction edge passes over up to as many empty levels that are spread over fewer than ten atoms.", "run_times": ["r²SCAN and HSE06 on the channel's crystal in our DFT code (4 atoms): 11 s on 16 vCPUs (Intel Xeon).", "melt, quench and vibrations of the glass with PET-MAD, 6 runs (100 atoms): 1,375 to 1,920 s each on 4 vCPUs (AMD EPYC).", "r²SCAN relaxation of the glass in our DFT code, 6 runs (100 atoms): 152 to 867 s each on 16 vCPUs (AMD EPYC).", "levels of the glass in our DFT code, once with HSE06 and twice with dielectric-dependent PBE0, 6 runs (100 atoms): 236 to 836 s each on 16 vCPUs (AMD EPYC, Intel Xeon).", "melt and quench of the insulator on the channel with PET-MAD, 10 runs (277 atoms): 708 to 2,020 s each on 16 vCPUs (AMD EPYC, Intel Xeon).", "r²SCAN relaxation of the stack in our DFT code, 10 runs (367 atoms): 465 to 1,003 s each on 16 vCPUs (AMD EPYC, Intel Xeon)."]}